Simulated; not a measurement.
{"formula": "ZnMnTi2O6", "space_group": "R3", "property": "surface energy and band edges", "of": {"face": "(1 0 -1 1)", "terminations": ["O, with Mn at 0.33 Å beneath it as cut", "O, with Zn at 0.32 Å beneath it as cut"]}, "method": {"name": "r²SCAN+U (U = 1.7 eV on Mn and 1.4 eV on Ti) on a slab", "program": "dft"}, "notes": ["The slab's two sides differ, so its energy and stress are their means, and any pair of numbers is in the order of the terminations.", "With a U, the d or f electrons at a face may have several states, and no other was sought.", "The slab is bare and stoichiometric. A learned potential (PET-OMat) chose its cut.", "The remaining notes are on the crystal's structure and ground state.", "In our tests on oxides of divalent Mn or Ni, the gap in r²SCAN with a U was mostly too narrow, by up to 1.8 eV.", "r²SCAN+U can choose the wrong magnetic order, or give one to a crystal that really has none."], "caution": "Some of these results are doubtful; see the notes after them.", "structure": {"cell": {"a": 5.115, "c": 14.069}, "sites": [["Zn", "3a", 0, 0, 0], ["Mn", "3a", 0, 0, 0.2786], ["Ti", "3a", 0, 0, 0.4914], ["Ti", "3a", 0, 0, 0.7855], ["O", "9b", 0.0153, 0.6481, 0.0602], ["O", "9b", 0.0479, 0.3501, 0.5499]], "relaxed_in": "r²SCAN+U (U = 1.7 eV on Mn and 1.4 eV on Ti)", "starting_structure": "a calculated one from the Materials Project", "slab": {"atoms": 100, "thickness_A": 21.1, "surface_cell": {"a": 5.54, "b": 9.11, "gamma": 84.8}}}, "values": {"mean_surface_energy_J_per_m2": null, "ionisation_energy_eV": null, "electron_affinity_eV": null}, "ground_state": {"method": "r²SCAN+U", "program": "dft", "energy_above_hull_meV_per_atom": 9, "magnetic_order": "antiferromagnetic"}, "notes_on_the_results": {"notes": ["As cut, the slab has an electric field inside, from a polar cut or from charge that passes between its sides, and it wasn't relaxed. Another termination of this face needn't have one. Such a field tilts a slab's levels, and makes its energy depend on its thickness. So its figures are unreliable, and none is given as a value.", "The cut breaks 8.0 Mn–O (2.10 to 2.26 Å), 8.0 Ti–O (2.07 to 2.10 Å) and 8.0 Zn–O (2.03 to 2.26 Å) bonds per nm², for the two new faces together."], "on_the_method": {"known_error": "None applies, since it gives no value."}}, "run_times": {"this_property": ["The learned potential PET-OMat, first guess at the structure, which DFT may not use (20 atoms): 17 s on 4 vCPUs (AMD EPYC).", "The learned potential PET-OMat, screening and relaxations of candidate slabs, 9 runs: from 10 s (at most 96 atoms) to 9.2 min (at most 200 atoms, 6 faces) on 16 vCPUs, summing to 26 min.", "r²SCAN+U single point, 15 runs (spin-polarised): from 13 s (20 atoms, 72 k-points) to 11 min (100 atoms, 77 k-points, cell with vacuum) on 16 vCPUs, summing to 37 min.", "r²SCAN+U single point with band energies (20 atoms, 32 k-points, bands at 1 k-point, spin-polarised): 30 s on 4 vCPUs (Intel Xeon).", "HSE06 single point with band energies (20 atoms, 32 k-points, bands at 4 k-points, spin-polarised): 73 s on 16 vCPUs (AMD EPYC).", "Together these used 17 vCPU-hours.", "These runs were for 7 cuts of its faces together."]}}